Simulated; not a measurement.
{"property": "core-level binding energies and their shifts (XPS)", "surface": "Ir(111), with a quarter layer of O in fcc hollows (2×2)", "species": "SiHMe3 (trimethylsilane), after a reaction on the surface. It is split into C3H9Si (bonded to the surface's O) and H (bonded to the surface's O). Within the adsorbate 1 Si–H bond opened. Within the slab 2 Ir–O bonds opened.", "structure_from": "r²SCAN+rVV10 in our DFT code relaxed it, after a search with a learned potential. That search was for the whole adsorbate and met this product on the way, so other products may lie lower, and the barrier to it wasn't calculated. In that functional it lies at -2.49 eV from the clean slab and the free adsorbate.", "series": ["Core levels of the products of the adsorption of trimethylsilyl compounds, Me3SiX, on Ir(111), with a quarter layer of O in fcc hollows (2×2), changing the group X", "Core levels of the products of the adsorption of the methylsilanes on Ir(111), with a quarter layer of O in fcc hollows (2×2), changing the number of methyl groups", "Core levels of the products of the adsorption of SiHMe3 on metals with adsorbed O, changing the metal, with its usual cover of O"], "slab": "The slab was cut from the bulk crystal, with 4 atomic layers. The lowest 2 are held at the bulk's places. Here its cell has 64 Ir, 4 O, Si, 10 H and 3 C in all, on 1.02 nm², which makes 0.98 of the added species per nm².", "definition": "A binding energy is the energy that takes one electron out of that atom's core shell, with the other electrons relaxed and the nuclei held, as in the main line of an X-ray photoelectron spectrum (XPS). It counts from the Fermi level. For a shift from a gas, the clean face's work function is added. A shift is this line less the other, so that a positive one is a higher binding energy. Its initial-state part is the change in the depth of the shell's Kohn–Sham level without a hole, and its final-state part is the rest, which is negative where the hole is better screened. Satellites, multiplets and vibrations are left out.", "method": "Plane-wave PAW DFT in VASP 6.6.1, in r²SCAN, RPBE and PBEsol, all on that one structure, with a cutoff of 450 eV, real-space projectors, Gaussian smearing of 0.15 eV, a shifted 3×3 mesh, and the Coulomb kernel cut off across the vacuum. The PAW files are Ir, O, Si_GW, H and C. Each energy is the difference of two self-consistent total energies, with and without the hole (ΔSCF). The hole is spherical and has no spin, and the rest of the core is frozen. The runs have no spin. The electron goes to the Fermi level. Our own classical correction, for a charge and its mirror image with the calculated dipole, takes out the repulsion of the hole's periodic images. Charges are Bader's, from critic2, and count the hole's own. They're only a rough guide to a shift, since a hole makes its atom's basin swell, and the border between two atoms of one element moves easily. So a species' gain of Bader electrons overstates what the hole draws from the slab, most of all where its atom is bonded to the surface. A bond here is a distance within about 0.4 Å of the sum of two covalent radii. For H that is 0.3 Å, so a line's fragment may be named without an H that bridges to the surface.", "scale": "The calculation gives only differences, so each functional is made to match one measured line of each element, which no shift depends on: Si 2p3/2 at 107.1 eV in SiH4 gas (our estimate from the 107.3 eV that Ozaki et al., 2016 give for Si 2p, which we take for the doublet's centre); C 1s at 290.84 eV in CH4 gas (as given by Wang and Chong, 2025); O 1s at 539.9 eV in H2O gas (as given by Ozaki et al., 2016); Ir 4f7/2 at 60.8 eV from the Fermi level in iridium (as given by the X-Ray Data Booklet).", "known_errors": "Our lab check was on faces of metals, clean and with atoms or small molecules. r²SCAN missed 19 measured shifts of the substrate's own top atoms by 0.07 eV on average, or 20% of their mean size (RPBE by 0.06 eV and PBEsol by 0.06 eV), and by 0.1 at most, and had the right sign in 15 of the 15 of 0.2 eV or more. It missed 34 binding energies by 0.20 eV on average, or 0.05% (RPBE by 0.26 eV and PBEsol by 0.27 eV), and by 0.7 at most. In a change of those from one species or surface to another it missed by 0.29 eV, or 23% of the changes' mean size. That met our own marks. It had no case like this one, with such a species on this sort of substrate, so these values' errors may be larger. On the molecules by which we chose the PAW files, r²SCAN's shifts differed on average from those of all-electron PySCF, whose whole core relaxes, by 0.18 eV for Si (7%; 6 molecules; 0.11 eV in the final-state part alone), 0.05 eV for C (1%; 10 molecules; 0.03 eV in the final-state part alone) and 0.03 eV for O (2%; 8 molecules; 0.05 eV in the final-state part alone). No all-electron calculation has tested the frozen core of Ir. In tests on Al, Cu or Ru, a line moved by 0.02 eV on average and 0.07 at most with the holes twice as far apart, at the same coverage (6 holes, in PBEsol); by 0.01 eV on average and 0.02 at most with a finer k-mesh (6 holes, in PBEsol); by 0.04 eV on average and 0.14 at most with a cutoff of 600 eV and exact projectors (6 holes, in r²SCAN). At the top of a tall species the holes' distance moved one by 0.11 eV. No thicker slab of a metal was tested. No shift of a surface species from a free molecule was checked against measurements, and such a one also has the error of the face's vacuum level. The lines are for this coverage, and include the field of the species in the other cells. In three PBEsol tests outside metals, a quarter of the coverage moved a line by 0.14 to 0.37 eV, or 14 to 27% of the species' change to the vacuum level. A line also depends on its structure: bonds 0.02 Å shorter moved one molecule's Hf 4f by 0.22 eV.", "substrate": {"about": "Its own lines are of a hole in a supercell of 64 atoms of the bulk crystal, at the slab's calculated lattice. The scales' crystals have lattices of their own, so even a pure metal's line can differ a little from the one that sets its scale.", "binding_energy_eV": {"Ir 4f7/2": {"r²SCAN": 60.81, "RPBE": 60.81, "PBEsol": 60.81}}, "clean_face's_work_function_eV": {"r²SCAN": 5.71, "RPBE": 5.47, "PBEsol": 5.73}, "work_function_with_the_species_in_r²SCAN_eV": 4.53}, "lines": [{"line": "Si 2p3/2", "atom": "Si1", "which_is": "Si in C3H9Si, bonded to 3 C, and to O of the surface", "atoms_like_it_with_itself": 1, "bond_lengths_ang": {"C": [1.85, 1.85, 1.86], "surface O": [1.71]}, "height_over_the_clean_face's_outermost_heavy_atom_ang": 2.3, "binding_energy_eV": {"r²SCAN": 100.82, "RPBE": 100.84, "PBEsol": 100.72}, "shifts": [{"from": "free SiHMe3's Si bonded to H and 3 C", "eV": {"r²SCAN": 0.56, "RPBE": 0.38, "PBEsol": 0.46}, "initial-state_part_in_r²SCAN_eV": 2.13, "final-state_part_in_r²SCAN_eV": -1.57}], "in_r²SCAN": {"bader_charge_without_and_with_the_hole_e": [2.88, 2.18], "species'_gain_of_bader_electrons_with_the_hole": 0.39, "correction_for_the_hole's_images_already_included_eV": -0.19}}, {"line": "C 1s", "atom": "C2", "which_is": "C in C3H9Si, bonded to 3 H and Si", "atoms_like_it_with_itself": 3, "bond_lengths_ang": {"H": [1.09, 1.09, 1.1], "Si": [1.85]}, "height_over_the_clean_face's_outermost_heavy_atom_ang": 2.1, "binding_energy_eV": {"r²SCAN": 283.51, "RPBE": 283.62, "PBEsol": 283.52}, "shifts": [{"from": "free SiHMe3's C bonded to 3 H and Si", "eV": {"r²SCAN": -0.7, "RPBE": -0.82, "PBEsol": -0.73}, "initial-state_part_in_r²SCAN_eV": 1.28, "final-state_part_in_r²SCAN_eV": -1.98}], "in_r²SCAN": {"bader_charge_without_and_with_the_hole_e": [-0.76, -1.44], "species'_gain_of_bader_electrons_with_the_hole": 0.24, "range_of_the_like_atoms'_initial-state_shifts_from_this_one_eV": [-0.01, 0.18], "correction_for_the_hole's_images_already_included_eV": -0.16}}, {"line": "O 1s", "atom": "O3", "which_is": "surface O bonded to H and Ir, and to Si of the species", "atoms_like_it_with_itself": 1, "bond_lengths_ang": {"H": [0.97], "Ir": [2.24], "species Si": [1.71]}, "height_over_the_clean_face's_outermost_heavy_atom_ang": 1.0, "binding_energy_eV": {"r²SCAN": 532.09, "RPBE": 532.06, "PBEsol": 532.07}, "in_r²SCAN": {"bader_charge_without_and_with_the_hole_e": [-1.4, -0.97], "correction_for_the_hole's_images_already_included_eV": -0.06}}], "agreement_of_the_functionals": {"shifts_whose_sign_they_agree_on": 2, "shifts_whose_sign_they_disagree_on": 0, "their_mean_span": "0.15 eV, or 24% of the shifts' mean size"}, "clean_face's_top_atoms'_binding_energies_in_r²SCAN_eV": ["O bonded to 3 Ir, 0.0 Å deep: 530.22"], "structure": {"about": "In Å, with z along the outward normal. The atoms with lines are numbered, and the rest of the species and the slab's nearest atoms follow.", "cell_ang": [[10.844, 0.0, 0.0], [-5.422, 9.391, 0.0], [0.0, 0.0, 23.0]], "atoms": ["Si1 0.00 0.00 0.00", "C2 -0.28 1.82 -0.23", "O3 0.95 -0.61 -1.28", "C -1.58 -0.97 -0.02", "H -2.21 -0.70 -0.87", "H -2.15 -0.76 0.89", "H -1.39 -2.04 -0.07", "H -0.93 2.02 -1.10", "H 0.65 2.37 -0.36", "H -0.81 2.24 0.64", "C 1.03 -0.34 1.51", "H 1.99 0.19 1.47", "H 0.51 0.00 2.41", "H 1.23 -1.41 1.63", "H 1.91 -0.57 -1.14", "Ir 0.82 -0.55 -3.52", "Ir -0.53 1.78 -3.56", "O 2.17 3.38 -2.24", "Ir -1.90 -0.55 -3.57", "O 2.20 -6.02 -2.27", "Ir -3.25 1.75 -3.50", "Ir 3.59 -5.21 -3.49", "Ir 3.52 -0.52 -3.50", "Ir 2.16 -2.89 -3.57", "Ir 2.20 1.78 -3.51", "Ir -4.55 -0.52 -3.50", "Ir -0.53 -2.91 -3.58"]}, "run_times": ["the ground state of a slab in VASP, in PBEsol and then RPBE and then r²SCAN (82 atoms): 1,933 s on 16 vCPUs (AMD EPYC).", "a core hole of a slab in VASP, in PBEsol and then RPBE and then r²SCAN, 3 runs (82 atoms): 2,127 to 2,869 s each on 16 vCPUs (AMD EPYC)."]}